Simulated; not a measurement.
{"formula": "Mg5Au4In", "space_group": "P4/mmm", "property": "Mössbauer parameters", "of": {"nucleus": "197Au"}, "method": {"name": "r²SCAN", "program": "dft", "known_error": "Those of linear gold(I) were 11 to 38% too small, and those of square-planar gold(III) up to 1.9 mm/s off, most of all where the measured one is near zero."}, "notes": ["Spin–orbit coupling is left out, which can move the gradients at and beside Au and In. In our tests it moved some heavy elements' by next to nothing, and Bi's in Bi₂Se₃ by over half.", "The line was fitted to shifts from −1.47 to +2.45 mm/s, so one outside that range may be further off."], "caution": "Some of these results are doubtful; see the notes after them.", "structure": {"cell": {"a": 3.276, "c": 17.295}, "sites": [["Mg", "1a", 0, 0, 0], ["Mg", "2g", 0, 0, 0.1882], ["Mg", "2g", 0, 0, 0.3747], ["Au", "2h", 0.5, 0.5, 0.0941], ["Au", "2h", 0.5, 0.5, 0.2834], ["In", "1d", 0.5, 0.5, 0.5]], "relaxed_in": "r²SCAN", "starting_structure": "a calculated one from the Alexandria database"}, "values": {"sites": {"Au1": {"isomer_shift_mm_per_s": null, "quadrupole_splitting_mm_per_s": -0.12, "Vzz_1e21_V_per_m2": -1.15, "asymmetry": 0, "Vzz_axis": "along c"}, "Au2": {"isomer_shift_mm_per_s": null, "quadrupole_splitting_mm_per_s": 0.32, "Vzz_1e21_V_per_m2": 3.06, "asymmetry": 0, "Vzz_axis": "along c"}}}, "ground_state": {"method": "r²SCAN", "program": "dft", "energy_above_hull_meV_per_atom": 20, "magnetic_order": "none"}, "notes_on_the_results": {"notes": ["The parameters are for atoms at rest. Velocities are for the γ ray of 77.3 keV. The splitting has the sign of eQVzz, for the ground level's tabulated quadrupole moment Q of +547 mb (Stone, IAEA, INDC(NDS)-0833, 2021). A site's number counts its element's sites in the structure's order.", "At Au1 the isomer shift comes out as +4.30 mm/s.", "At Au1, a coarser mesh of k-points changes the quadrupole splitting by 0.03 mm/s.", "At Au2 the isomer shift comes out as +4.60 mm/s.", "At Au2, a coarser mesh of k-points changes the quadrupole splitting by 0.02 mm/s.", "By Löwdin's projections in the DFT code, Au1's d orbitals hold 9.83 electrons, and dxy + dx²−y² − (dxz + dyz)/2 − dz² is 0.00, with z along the axis of Vzz; Au2's d orbitals hold 9.83 electrons, and dxy + dx²−y² − (dxz + dyz)/2 − dz² is 0.00, with z along the axis of Vzz. These counts move charge from anions to cations, so they compare only between sites with like neighbours, and to about 0.03 electron. A positive imbalance makes Vzz more positive, but uneven p orbitals, which aren't counted, often outweigh it.", "The isomer shift is against a source in Pt, from the density at the nucleus by a straight line that is fitted to the measured shifts of 12 sites. It misses those by nearly a fifth of their range, so the shift isn't given as a value."]}, "run_times": {"this_property": ["r²SCAN single point with electric field gradients (10 atoms, 2,166 k-points): 1.9 min on 4 vCPUs (Intel Xeon).", "r²SCAN single point with electric field gradients on a coarser k-mesh as a check (10 atoms, 1,024 k-points): 87 s on 4 vCPUs (Intel Xeon).", "r²SCAN single point (10 atoms, 484 k-points): 17 s on 4 vCPUs (AMD EPYC).", "Together these used 14 vCPU-minutes."]}}